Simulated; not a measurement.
{"formula": "RbLaS2", "space_group": "R-3m", "property": "Seebeck coefficient against doping and temperature", "of": {"carriers": "holes"}, "method": {"name": "Boltzmann equation at a constant relaxation time, on r²SCAN's bands with spin–orbit coupling and without rVV10", "program": "The DFT code and BoltzTraP2 26.3.1", "known_error": "In our only tests with gaps over 1 eV in r²SCAN, on three oxides and TiCoSb, whose gaps reach 2.2 eV, it fell short of all 14 measured coefficients, typically by a third."}, "notes": ["BoltzTraP2 interpolated the bands from 182 k-points that symmetry leaves distinct, and misses further points near the edges by about 1 meV.", "Each mass is that of one parabolic band with as many holes and the same conductivity or Seebeck coefficient.", "The values without an axis are for grains of all orientations side by side.", "While one sign of carrier conducts, the coefficient depends on how the relaxation time changes with energy, and not on its length. The second set of values has scattering in proportion to the density of states, which in doped crystals missed measurements by more, nearly always falling short, and sometimes had the wrong sign.", "Doping only moves the Fermi level in the static crystal's bands, which is crude at 10²¹ per cm³. Phonon drag and polarons are left out, and whether the crystal can be so doped or so heated isn't calculated.", "The remaining notes are on the crystal's structure and ground state.", "The gap in r²SCAN+rVV10 is typically 20 to 30% too narrow, by our tests."], "caution": "Some of these results are doubtful; see the notes after them.", "values": {"net_doping_per_cm3": [1e+18, 1e+19, 1e+20, 1e+21], "seebeck_coefficient_microvolt_per_K": {"300 K": [620, 425, 257, 145], "600 K": [797, 599, 404, 224], "900 K": [859, 660, 463, 270]}, "seebeck_coefficient_with_scattering_by_density_of_states_microvolt_per_K": {"300 K": [474, 280, 106, 3], "600 K": [641, 444, 250, 93], "900 K": [740, 542, 346, 172]}, "seebeck_coefficient_by_axis_microvolt_per_K": {"a": {"300 K": [615, 421, 252, 142], "600 K": [795, 597, 402, 225], "900 K": [860, 662, 464, 272]}, "c": {"300 K": [647, 453, 285, 157], "600 K": [804, 605, 409, 223], "900 K": [851, 652, 454, 259]}}, "conductivity_over_relaxation_time_1e18_per_ohm_m_s": {"300 K": [0.015, 0.15, 1.4, 10], "600 K": [0.0088, 0.087, 0.86, 7.7], "900 K": [0.0068, 0.068, 0.68, 6.5]}, "conductivity_over_relaxation_time_by_axis_1e18_per_ohm_m_s": {"a": {"300 K": [0.02, 0.19, 1.7, 12], "600 K": [0.011, 0.11, 1.1, 9.5], "900 K": [0.0086, 0.086, 0.85, 8.1]}, "c": {"300 K": [0.0065, 0.065, 0.61, 5.3], "600 K": [0.0044, 0.044, 0.43, 4.0], "900 K": [0.0034, 0.034, 0.34, 3.2]}}, "fermi_level_below_the_valence_band_top_eV": {"300 K": [-0.11, -0.05, 0.02, 0.1], "600 K": [-0.32, -0.2, -0.08, 0.05], "900 K": [-0.56, -0.38, -0.2, -0.01]}, "conductivity_mass_in_electron_masses": {"300 K": [1.8, 1.9, 2.1, 2.8], "600 K": [3.2, 3.2, 3.3, 3.7], "900 K": [4.1, 4.1, 4.1, 4.4]}, "seebeck_mass_in_electron_masses": {"300 K": [2.7, 2.7, 3.3, 5.8], "600 K": [5.2, 5.2, 5.3, 5.9], "900 K": [5.6, 5.6, 5.7, 5.8]}, "highest_power_factor_over_relaxation_time_1e10_W_per_m_K2_s": {"300 K": 21, "600 K": 39, "900 K": 47}, "doping_at_that_power_factor_per_cm3": {"300 K": 1e+21, "600 K": 1e+21, "900 K": 1e+21}, "seebeck_coefficient_at_that_power_factor_microvolt_per_K": {"300 K": 145, "600 K": 224, "900 K": 270}, "gap_of_these_bands_eV": 2.93}, "structure": {"cell": {"a": 4.296, "c": 22.793}, "sites": [["Rb", "3a", 0, 0, 0], ["La", "3b", 0, 0, 0.5], ["S", "6c", 0, 0, 0.2337]], "relaxed_in": "r²SCAN+rVV10", "starting_structure": "a measured one from the Crystallography Open Database"}, "ground_state": {"method": "r²SCAN+rVV10", "program": "dft", "energy_above_hull_meV_per_atom": 0, "magnetic_order": "none"}, "notes_on_the_results": {"notes": ["The bands have a gap of 2.93 eV, against a gap of 2.97 eV without spin–orbit coupling. r²SCAN puts empty f bands too low and filled ones too high, so these results would be unreliable if the narrow f bands of La lay near a band edge, which this calculation doesn't tell.", "Within 0.3 eV of their top, the valence bands have maxima at Γ (one valley), at Γ (one valley, 0.07 eV lower), at a point near k = (0.26, 0, 0.92) (6 valleys, 0.10 eV lower) and at Γ (one valley, 0.23 eV lower). Here k is in the reciprocal axes of the conventional cell. Valleys with a barrier of under 15 meV between them count as one.", "The highest power factor is sought among the dopings of 10¹⁷ to 10²¹ per cm³ that give the coefficient the carriers' own sign, and leave the Fermi level within 0.5 eV of the gap. At 300, 600 and 900 K it is still rising at one of those limits."]}, "run_times": {"this_property": ["r²SCAN single point, 2 runs (4 atoms): 6 s (81 k-points) and 9 s (392 k-points) on 4 vCPUs (Intel Xeon).", "r²SCAN single point with band energies, 2 runs (4 atoms, 81 k-points): 7 s (bands at 8 k-points) and 9 s (bands at 68 k-points) on 4 vCPUs (Intel Xeon).", "r²SCAN+SOC single point with band energies, 2 runs (4 atoms, 81 k-points): 13 s (bands at 28 k-points) and 19 s (bands at 48 k-points) on 4 vCPUs (Intel Xeon).", "r²SCAN+SOC single point with band energies (4 atoms, 81 k-points, bands at 146 k-points): 14 s on 16 vCPUs (Intel Xeon).", "BoltzTraP2, band interpolation and Boltzmann transport (4 atoms, 8 bands, 182 irreducible k-points): 8 s on 4 vCPUs (AMD EPYC).", "BoltzTraP2, band interpolation and search for valleys (4 atoms, 8 bands, 182 irreducible k-points): 4 s on 4 vCPUs (AMD EPYC).", "Together these used 8.7 vCPU-minutes."]}}